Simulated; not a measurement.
{"molecule": "WCp(CO)2", "what": "The cross section and rate for the ionisation of dicarbonyl(cyclopentadienyl)tungsten by electrons, with its polarisability, in the gas", "formula": "C7H5O2W", "ligands": {"Cp": "cyclopentadienyl", "CO": "carbonyl"}, "about": "Each species is calculated as one molecule in vacuum, in its lowest form found. Molecules are chosen to fill series, and some have never been made.", "series": ["The ions of MCp(CO)2, in the gas", "The ions of WCp(CO)ₙ, in the gas"], "method": {"structure": "The lowest form found of the neutral, a quartet, from starts that the learned potential OrbMol-v2 proposed. It was relaxed in ωB97X-D3(BJ), in PySCF.", "cross_section": "The binary-encounter-Bethe (BEB) model of Kim and Rudd (Phys. Rev. A 50, 3954), a formula with no fitted constant, on the binding and kinetic energies of Hartree–Fock orbitals from PySCF 2.15.1. Those are in def2-TZVP. The level with the largest share (97%) of the orbital that ωB97X-D3(BJ)'s ion lacks is moved to ωB97M-V's vertical ionisation energy, as is any that lies above that, and the others keep Hartree–Fock's energies, which are often too deep. The rates depend strongly on those levels, so they're rougher than the peak. It's the total over all the ions that a collision gives, but leaves out excitation followed by autoionisation. Orbitals of like energies are listed together. Atoms beyond Ne have that basis uncontracted, and SBKJC core potentials, after Huo and Kim (Chem. Phys. Lett. 319, 576). Ionisation from those cores is left out.", "on_G₀W₀'s_levels": "The same sum, on ωB97X-D3(BJ)'s orbitals in that basis, with their binding energies from PySCF's G₀W₀ (density-fitted, by analytic continuation), and with no level moved. Each estimates a band of the photoelectron spectrum, without spin–orbit coupling, though beyond about 20 eV a real band often breaks up into satellites. Levels that DFT puts deeper than 40 eV only keep DFT's energies, and are marked so. A level's make-up is Löwdin's, in the free atoms' orbitals. Each spin has levels of its own, which only roughly stand for the ion's multiplets.", "dipole_and_polarisability": "ωB97M-V without its VV10 term, in PySCF, with all electrons in x2c-TZVPPall and diffuse functions. The polarisability is the electronic part alone, from the dipole in small static fields."}, "checks_against_measurements": ["On 1 measured peak cross section of a transition metal's compound, BEB on Hartree–Fock's levels is off by 0.30 Å² (2.0%), but that is too few to judge. BEB on G₀W₀'s levels is off by 9.7%.", "The rates, and the cross sections away from the peak, aren't checked.", "On 23 measured first photoelectron bands of transition metals' compounds (mostly closed shells), G₀W₀ is off by a mean of 0.25 eV (2.6%) and at most 0.7 eV, which passes the limit of 5% that was set beforehand. Their deeper levels aren't checked.", "On 16 measured polarisabilities (of hydrides, halides, three metallocenes and OsO4), ωB97M-V is off by a mean of 0.31 Å³ (3.6%), which passes the limit of 6% that was set beforehand, as do its trends. It had no case like this one, so this counts as unchecked."], "doubts": ["Some of these results are doubtful; see the notes after them."], "vertical_ionisation_energy_eV": {"ωB97M-V": 7.19, "PBE0-D3(BJ)": 7.25, "r²SCAN-D4": 7.25, "B2GP-PLYP-D3(BJ)": 7.13}, "Hartree–Fock_orbitals_[binding_eV,kinetic_eV,electrons]": [[7.5, 39.5, 1], [7.7, 31.9, 1, "moved to the ionisation energy"], [9.0, 41.7, 1], [9.7, 36.6, 1], [9.7, 41.6, 1], [10.1, 30.2, 2], [10.3, 30.0, 1], [11.0, 33.1, 1], [15.1, 31.1, 2], [15.2, 36.6, 4], [15.5, 48.8, 2], [15.8, 38.2, 2], [15.9, 34.2, 2], [16.3, 52.2, 2], [16.9, 49.1, 4], [17.3, 54.2, 2], [17.7, 46.3, 1], [18.1, 46.6, 1], [20.1, 26.4, 2], [21.0, 36.1, 4], [21.2, 66.5, 3], [21.7, 61.4, 1], [27.1, 41.3, 4], [32.8, 38.3, 2], [39.9, 76.9, 4], [50.3, 51.2, 1], [51.9, 49.3, 2], [54.8, 48.9, 3], [92.0, 36.8, 1], [94.3, 36.1, 1], [307.3, 436.0, 14], [561.1, 794.4, 4]], "BEB_cross_section_Å²": {"8 eV": 0.169, "10 eV": 0.807, "12 eV": 2.09, "15 eV": 3.89, "20 eV": 7.63, "30 eV": 13.8, "50 eV": 19.2, "70 eV": 20.5, "100 eV": 20.2, "200 eV": 16.4, "500 eV": 9.82, "1000 eV": 6.01}, "its_peak": {"eV": 78, "Å²": 20.6}, "BEB_rate_coefficient_for_Maxwellian_electrons_m³_per_s": {"kT = 2 eV": {"value": 1.1e-15, "with_the_methods'_highest_and_lowest_ionisation_energies": [1.1e-15, 1.1e-15]}, "kT = 3 eV": {"value": 6.3e-15, "with_the_methods'_highest_and_lowest_ionisation_energies": [6.2e-15, 6.3e-15]}, "kT = 5 eV": {"value": 3.2e-14, "with_the_methods'_highest_and_lowest_ionisation_energies": [3.2e-14, 3.2e-14]}, "kT = 10 eV": {"value": 1.5e-13, "with_the_methods'_highest_and_lowest_ionisation_energies": [1.5e-13, 1.5e-13]}}, "on_G₀W₀'s_levels": {"G₀W₀_levels_[binding_eV,kinetic_eV,electrons,make-up]": [[7.2, 38.2, 1, "47% C 2p, 28% W 5d"], [7.3, 42.9, 1, "60% W 5d, 21% O 2p"], [7.9, 42.8, 1, "69% W 5d"], [8.1, 37.5, 1, "74% W 5d"], [8.1, 42.8, 1, "79% W 5d"], [9.9, 32.2, 3, "85% C 2p"], [10.4, 34.2, 1, "68% C 2p, 27% W 5d"], [13.5, 36.8, 2, "70% C 2p"], [13.8, 37.2, 4, "78% C 2p"], [14.1, 43.0, 2, "53% C 2p"], [14.5, 36.0, 2, "67% C 2p, 25% H 1s"], [14.5, 50.6, 4, "57% O 2p, 34% C 2p"], [14.9, 48.0, 2, "33% C 2p, 30% O 2p"], [15.0, 50.0, 3, "60% O 2p, 33% C 2p"], [15.0, 54.0, 1, "68% O 2p, 28% C 2p"], [15.3, 45.5, 1, "41% C 2p, 31% O 2p"], [15.6, 47.5, 1, "37% C 2p, 34% O 2p"], [18.0, 67.9, 2, "48% O 2p, 22% C 2s"], [18.1, 34.1, 1, "47% C 2p, 23% H 1s"], [18.2, 28.1, 1, "53% C 2p, 27% H 1s"], [18.2, 52.6, 1, "27% O 2p, 26% C 2s"], [18.5, 49.8, 1, "28% C 2s, 27% C 2p"], [18.6, 44.3, 1, "35% C 2p, 27% C 2s"], [18.7, 36.9, 3, "48% C 2p, 26% C 2s"], [23.2, 42.1, 4, "55% C 2s, 29% C 2p"], [27.7, 38.8, 2, "62% C 2s, 25% C 2p"], [33.5, 78.0, 4, "58% O 2s"], [47.4, 49.9, 3, "97% W 5p", "DFT's"], [48.9, 49.4, 3, "97% W 5p", "DFT's"], [83.8, 37.1, 2, "95% W 5s", "DFT's"], [281.1, 435.4, 14, "99% C 1s", "DFT's"], [524.4, 793.7, 4, "100% O 1s", "DFT's"]], "BEB_cross_section_Å²": {"8 eV": 0.186, "10 eV": 1.25, "12 eV": 2.74, "15 eV": 4.98, "20 eV": 9.91, "30 eV": 17.0, "50 eV": 22.8, "70 eV": 24.1, "100 eV": 23.5, "200 eV": 18.8, "500 eV": 11.2, "1000 eV": 6.81}, "its_peak": {"eV": 74, "Å²": 24.1}, "BEB_rate_coefficient_for_Maxwellian_electrons_m³_per_s": {"kT = 2 eV": 1.5e-15, "kT = 3 eV": 8.3e-15, "kT = 5 eV": 4.1e-14, "kT = 10 eV": 1.8e-13}, "agreement": "Its first level, at 7.20 eV, is within 1% of ωB97M-V's vertical ionisation energy without its spin–orbit shift. Its peak is 17% above that on Hartree–Fock's levels, and its rate at kT = 3 eV is 32% above theirs."}, "in_ωB97M-V": {"dipole_moment_D": 4.01, "mean_polarisability_Å³": 18.6}, "atoms_in_ωB97X-D3(BJ)_Å": "W 0.000 0.000 0.000; C 1.848 1.355 0.585; C 1.407 0.699 1.773; C 0.089 1.165 2.057; C -0.271 2.123 1.062; C 0.815 2.241 0.153; H 2.817 1.222 0.103; H 1.981 -0.012 2.366; H -0.527 0.861 2.903; H -1.212 2.671 1.010; H 0.853 2.894 -0.718; C 0.159 -1.986 -0.055; O 0.264 -3.136 -0.071; C -1.260 -0.158 -1.540; O -1.992 -0.229 -2.432", "notes_on_the_results": {"doubts": ["The methods disagree on the spin of WCp(CO)2: the doublet is lower in r²SCAN-D4 and B2GP-PLYP-D3(BJ), by up to 0.10 eV. The relaxed WCp(CO)2 is taken as the quartet in every method."]}, "run_times": ["ωB97X-D3(BJ) relaxations of a neutral species, with its vibrations, and its single points in four functionals and with spin–orbit coupling, and its ions at that structure, its Hartree–Fock orbitals and its dipole in small fields, in PySCF (15 atoms): 1,504 s on 16 vCPUs (AMD EPYC).", "ωB97X-D3(BJ) single points of a neutral and its cation, with the neutral's Hartree–Fock orbitals and G0W0 levels, in PySCF (15 atoms): 323 s on 16 vCPUs (AMD EPYC)."]}